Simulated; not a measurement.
{"material": "amorphous Si₀.₇Ta₀.₃O₁.₈₄N₀.₂ on 4H-SiC", "family": "amorphous insulators on GaN and silicon carbide", "design": {"channel": "4H-SiC", "host": "Si", "guest": "Ta", "share": 0.3, "nitrogen": 0.1}, "what": "one cell of amorphous Si₀.₇Ta₀.₃O₁.₈₄N₀.₂", "formula": "Ta11N7O67Si25", "method": "Quenched from the melt with the learned potential PET-MAD, which also gave the vibrations, and relaxed with its cell in r²SCAN (our DFT code). The gap with vibrations is from one snapshot, so its difference from the gap at rest is noisy. A gap is at Γ. It passes over one filled level for every 20 anions, and up to as many empty ones that are spread over fewer than ten atoms. The optical permittivity is from r²SCAN in VASP.", "check_against_measurements": {"summary": "Barriers for holes were compared with 18 photoemission values from three groups, mostly of simple oxides on GaN. A change of insulator within one group's values was 0.63 eV off, against 1.03 eV for predicting no change, but among the metal oxides alone it was hardly better than predicting no change. Barriers for electrons failed the same check (1.6 eV off, no better than no change), and oxynitrides, the interface's own dipole and the other properties are unchecked.", "properties": {"barrier for holes": {"bar": "missed, with an error in a change of 0.63 eV, where 0.5 was allowed and predicting no change gives 1.03", "least_change_taken_as_resolved": "0.65 eV"}}, "failed": {"barrier for electrons": "an error in a change of 1.63 eV, against a bar of 0.50 and 1.60 for predicting no change"}}, "known_limit": "Against 12 measured cases on GaN and SiC, ten of this method's conduction edges were within about 0.8 eV, as often high as low. MgO's was about 3 eV too low, and that of an oxide of Al and Ti 1.5 eV too high. So a change in the barrier for electrons between insulators was no better than predicting none.", "caveats": ["By our own rule, a cell is partly crystallised if its cations' strongest Bragg peak is over half a perfect crystal's. Glassy ones have 0.15 to 0.4 of it, and some lie between.", "The hybrid's gaps of these glasses can miss those of real films by about 2 eV either way. Silica's is 9.9 eV against a measured 8.9 (Afanas'ev and Stesmans, 2000), and MgO's barriers on GaN are 2.3 eV for holes and 0.1 for electrons, against a measured 1.2 and 2.8 (Supardan and colleagues, 2019)."], "quench_ps": 13.8, "partly_crystallised": false, "density_g_cm3": 4.194, "optical_permittivity_zz": 3.038, "gap_ev": {"r2scan": 3.755, "hse06": 4.761, "dielectric_dependent_pbe0": 6.27, "dielectric_dependent_pbe0_with_vibrations": 6.246}, "cations": {"Si": {"anions_around": 4.0, "median_bond_angstrom": 1.626}, "Ta": {"anions_around": 5.636, "median_bond_angstrom": 1.967}}, "largest_force_left_ev_angstrom": 0.058, "structure_from_learned_potential": {"lattice_angstrom": [[11.57, 0.0, 0.0], [0.0, 11.57, 0.0], [0.0, 0.0, 11.57]], "sites_fractional": [["Si", 0.5551, 0.3101, 0.853], ["O", 0.5984, 0.025, 0.3011], ["O", 0.5659, 0.4142, 0.2652], ["Ta", 0.6439, 0.7517, 0.0923], ["O", 0.6285, 0.7697, 0.929], ["Ta", 0.5142, 0.7922, 0.8183], ["O", 0.2413, 0.1294, 0.5902], ["O", 0.4094, 0.6061, 0.2862], ["O", 0.8004, 0.802, 0.0854], ["O", 0.5675, 0.8897, 0.1338], ["O", 0.1621, 0.0657, 0.1888], ["O", 0.8722, 0.7316, 0.4167], ["O", 0.7483, 0.076, 0.7286], ["Ta", 0.9169, 0.5809, 0.518], ["O", 0.5703, 0.9518, 0.8099], ["Si", 0.5757, 0.3107, 0.3595], ["O", 0.1357, 0.6568, 0.2271], ["Ta", 0.0254, 0.2982, 0.9977], ["O", 0.0845, 0.3002, 0.1565], ["O", 0.2471, 0.4597, 0.7318], ["Ta", 0.1845, 0.5671, 0.3572], ["O", 0.4573, 0.2356, 0.3538], ["O", 0.8046, 0.0536, 0.3863], ["O", 0.0262, 0.5361, 0.4024], ["O", 0.9611, 0.932, 0.493], ["Si", 0.2111, 0.317, 0.2121], ["N", 0.2761, 0.7108, 0.4211], ["Si", 0.8334, 0.0752, 0.0324], ["O", 0.0496, 0.6163, 0.812], ["Ta", 0.775, 0.4873, 0.9864], ["O", 0.0268, 0.7818, 0.0702], ["N", 0.5252, 0.6859, 0.4733], ["O", 0.463, 0.6912, 0.0764], ["Si", 0.4896, 0.3836, 0.5959], ["Si", 0.4166, 0.7144, 0.3756], ["O", 0.4403, 0.0661, 0.523], ["Si", 0.914, 0.404, 0.7517], ["Si", 0.2772, 0.9527, 0.8855], ["O", 0.5857, 0.1751, 0.8493], ["O", 0.136, 0.9447, 0.8704], ["O", 0.7662, 0.5535, 0.4677], ["O", 0.2497, 0.0398, 0.3959], ["Si", 0.3409, 0.36, 0.0158], ["N", 0.6618, 0.5663, 0.0771], ["O", 0.9065, 0.1378, 0.5723], ["Si", 0.8686, 0.1432, 0.7072], ["Si", 0.1053, 0.7855, 0.1852], ["O", 0.3568, 0.8392, 0.8699], ["O", 0.6841, 0.2313, 0.3195], ["O", 0.0978, 0.1574, 0.9483], ["Si", 0.9176, 0.652, 0.7892], ["Si", 0.5007, 0.943, 0.2445], ["O", 0.3219, 0.2805, 0.1334], ["Si", 0.2926, 0.5305, 0.6189], ["O", 0.4486, 0.8429, 0.3269], ["N", 0.2008, 0.3826, 0.9744], ["Si", 0.0361, 0.0408, 0.8991], ["O", 0.8484, 0.2813, 0.7361], ["N", 0.4134, 0.4844, 0.0564], ["O", 0.2975, 0.0134, 0.0083], ["O", 0.2277, 0.4919, 0.5016], ["Ta", 0.6867, 0.6951, 0.4097], ["Si", 0.9226, 0.0619, 0.4576], ["O", 0.2238, 0.8548, 0.158], ["O", 0.8379, 0.5225, 0.8101], ["O", 0.671, 0.8385, 0.5019], ["O", 0.2542, 0.6145, 0.9461], ["O", 0.3274, 0.0347, 0.782], ["Si", 0.2096, 0.7522, 0.5436], ["Si", 0.1508, 0.1023, 0.323], ["N", 0.6374, 0.6878, 0.259], ["O", 0.6591, 0.3834, 0.9146], ["O", 0.895, 0.6764, 0.6532], ["O", 0.4303, 0.5108, 0.6066], ["O", 0.2313, 0.4446, 0.2637], ["Si", 0.9844, 0.8162, 0.4222], ["O", 0.9422, 0.4546, 0.6219], ["Si", 0.2695, 0.9866, 0.1409], ["Si", 0.6566, 0.0575, 0.8346], ["O", 0.5455, 0.3536, 0.7193], ["Si", 0.7173, 0.0978, 0.2876], ["N", 0.0186, 0.3887, 0.8507], ["Si", 0.557, 0.7911, 0.5737], ["O", 0.4285, 0.3098, 0.9174], ["O", 0.7846, 0.0804, 0.165], ["O", 0.2518, 0.6641, 0.6447], ["O", 0.0703, 0.733, 0.5042], ["Ta", 0.5209, 0.5414, 0.1743], ["O", 0.2148, 0.8822, 0.592], ["O", 0.4577, 0.6367, 0.8579], ["Ta", 0.3261, 0.9973, 0.626], ["O", 0.3894, 0.0167, 0.2052], ["O", 0.4482, 0.8642, 0.6264], ["O", 0.5825, 0.3666, 0.4899], ["O", 0.8891, 0.7646, 0.8689], ["O", 0.9437, 0.9903, 0.9961], ["O", 0.9684, 0.0794, 0.7819], ["O", 0.2104, 0.236, 0.3321], ["Si", 0.3918, 0.6127, 0.9792], ["O", 0.0225, 0.1124, 0.3727], ["O", 0.0374, 0.8451, 0.2961], ["Si", 0.9058, 0.7471, 0.0104], ["O", 0.8897, 0.6089, 0.0131], ["O", 0.8874, 0.1981, 0.9962], ["O", 0.3803, 0.3016, 0.5626], ["Ta", 0.3431, 0.1793, 0.4592], ["O", 0.8796, 0.3941, 0.0577], ["O", 0.6022, 0.7326, 0.6934], ["Ta", 0.1616, 0.4999, 0.8627], ["O", 0.7262, 0.0342, 0.9538]]}, "structure_after_r2scan": {"lattice_angstrom": [[11.018, -0.066, 0.224], [-0.066, 12.109, 0.051], [0.224, 0.051, 11.468]], "sites_fractional": [["Si", 0.5694, 0.3143, 0.8601], ["O", 0.5813, 0.0237, 0.3163], ["O", 0.5908, 0.4242, 0.2689], ["Ta", 0.6501, 0.7448, 0.0894], ["O", 0.6345, 0.785, 0.9312], ["Ta", 0.5089, 0.8058, 0.8264], ["O", 0.2084, 0.1435, 0.5678], ["O", 0.4008, 0.597, 0.2936], ["O", 0.8181, 0.767, 0.0929], ["O", 0.6035, 0.882, 0.1499], ["O", 0.1769, 0.0502, 0.1893], ["O", 0.8689, 0.7229, 0.408], ["O", 0.7394, 0.0823, 0.73], ["Ta", 0.9153, 0.5829, 0.5199], ["O", 0.5525, 0.9629, 0.8215], ["Si", 0.5748, 0.3272, 0.3685], ["O", 0.1619, 0.6458, 0.2139], ["Ta", 0.0256, 0.2949, 0.0105], ["O", 0.0891, 0.2762, 0.1657], ["O", 0.2467, 0.4659, 0.7366], ["Ta", 0.2054, 0.5585, 0.3483], ["O", 0.4333, 0.2941, 0.367], ["O", 0.7906, 0.0617, 0.3993], ["O", 0.0407, 0.5448, 0.4065], ["O", 0.9495, 0.9232, 0.4801], ["Si", 0.2185, 0.2971, 0.222], ["N", 0.2637, 0.708, 0.4188], ["Si", 0.8182, 0.0873, 0.0402], ["O", 0.0469, 0.6047, 0.7889], ["Ta", 0.7962, 0.4729, 0.9958], ["O", 0.0481, 0.769, 0.0612], ["N", 0.5148, 0.696, 0.4754], ["O", 0.4658, 0.6882, 0.0821], ["Si", 0.5129, 0.3969, 0.6169], ["Si", 0.4105, 0.7131, 0.3708], ["O", 0.4287, 0.1112, 0.5099], ["Si", 0.9079, 0.4023, 0.7521], ["Si", 0.2673, 0.959, 0.8591], ["O", 0.5723, 0.1826, 0.8466], ["O", 0.1197, 0.9527, 0.8685], ["O", 0.7603, 0.5525, 0.4681], ["O", 0.2373, 0.9976, 0.4082], ["Si", 0.3418, 0.3696, 0.0192], ["N", 0.6745, 0.5657, 0.0671], ["O", 0.9154, 0.1256, 0.5729], ["Si", 0.8668, 0.1472, 0.7052], ["Si", 0.1256, 0.7707, 0.1783], ["O", 0.3405, 0.843, 0.852], ["O", 0.6639, 0.2287, 0.3299], ["O", 0.0979, 0.1614, 0.9519], ["Si", 0.9072, 0.6396, 0.7846], ["Si", 0.5071, 0.9353, 0.2427], ["O", 0.3333, 0.2824, 0.1304], ["Si", 0.3039, 0.5332, 0.6218], ["O", 0.4405, 0.8335, 0.3117], ["N", 0.1949, 0.3866, 0.9805], ["Si", 0.0279, 0.0519, 0.9048], ["O", 0.8501, 0.2815, 0.7249], ["N", 0.4139, 0.4904, 0.0603], ["O", 0.301, 0.0124, 0.9839], ["O", 0.2554, 0.488, 0.4991], ["Ta", 0.6827, 0.6872, 0.4055], ["Si", 0.9192, 0.0527, 0.4567], ["O", 0.241, 0.8491, 0.1412], ["O", 0.8262, 0.5168, 0.8127], ["O", 0.6779, 0.8373, 0.4744], ["O", 0.2485, 0.6107, 0.9511], ["O", 0.3052, 0.0246, 0.7383], ["Si", 0.2003, 0.744, 0.5478], ["Si", 0.1635, 0.0788, 0.3268], ["N", 0.6283, 0.6716, 0.2565], ["O", 0.6785, 0.366, 0.9355], ["O", 0.8674, 0.6694, 0.6546], ["O", 0.4504, 0.5178, 0.6233], ["O", 0.2257, 0.4197, 0.276], ["Si", 0.9823, 0.8088, 0.4193], ["O", 0.9419, 0.4598, 0.6236], ["Si", 0.2796, 0.978, 0.1194], ["Si", 0.6419, 0.0672, 0.8399], ["O", 0.5866, 0.3732, 0.7317], ["Si", 0.701, 0.1017, 0.3017], ["N", 0.0025, 0.3911, 0.8641], ["Si", 0.5489, 0.8167, 0.547], ["O", 0.4325, 0.3306, 0.9135], ["O", 0.7698, 0.0884, 0.1754], ["O", 0.2547, 0.6588, 0.6425], ["O", 0.0516, 0.7311, 0.5191], ["Ta", 0.5321, 0.5384, 0.1772], ["O", 0.2066, 0.8672, 0.597], ["O", 0.4615, 0.6518, 0.8633], ["Ta", 0.3005, 0.0006, 0.5728], ["O", 0.407, 0.0041, 0.1769], ["O", 0.4437, 0.9063, 0.5541], ["O", 0.5975, 0.3753, 0.4991], ["O", 0.8893, 0.7418, 0.8738], ["O", 0.9311, 0.0039, 0.006], ["O", 0.9636, 0.0926, 0.7881], ["O", 0.2254, 0.2078, 0.335], ["Si", 0.3921, 0.613, 0.9849], ["O", 0.0238, 0.0969, 0.365], ["O", 0.0514, 0.8231, 0.293], ["Si", 0.9265, 0.7187, 0.0099], ["O", 0.9286, 0.5855, 0.0113], ["O", 0.8751, 0.2054, 0.0014], ["O", 0.395, 0.3135, 0.6141], ["Ta", 0.3329, 0.2301, 0.4936], ["O", 0.8869, 0.3876, 0.0907], ["O", 0.5766, 0.7784, 0.6798], ["Ta", 0.1531, 0.502, 0.8692], ["O", 0.7068, 0.0496, 0.9624]]}, "run_times": ["r²SCAN and HSE06 on the channel's crystal in our DFT code (8 atoms): 8 s on 16 vCPUs (Intel Xeon).", "melt, quench and vibrations of the glass with PET-MAD, 6 runs (110 atoms): 2,217 to 2,674 s each on 4 vCPUs (AMD EPYC).", "r²SCAN relaxation of the glass in our DFT code, 6 runs (110 atoms): 264 to 508 s each on 16 vCPUs (AMD EPYC, Intel Xeon).", "levels of the glass in our DFT code, once with HSE06 and twice with dielectric-dependent PBE0, 6 runs (110 atoms): 208 to 388 s each on 16 vCPUs (AMD EPYC, Intel Xeon).", "melt and quench of the insulator on the channel with PET-MAD, 10 runs (283 atoms): 765 to 2,012 s each on 16 vCPUs (AMD EPYC, Intel Xeon).", "r²SCAN relaxation of the stack in our DFT code, 10 runs (379 atoms): 174 to 486 s each on 16 vCPUs (AMD EPYC, Intel Xeon)."]}